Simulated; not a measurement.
{"formula": "Ba12Pt5Au", "space_group": "C2/m", "property": "relaxed structure and formation energy", "method": {"name": "r²SCAN+rVV10", "program": "our DFT code", "known_error": "On layered crystals in our tests, it missed measured formation enthalpies by 0.08 eV per atom and volumes by 1.9% on average. Its competing phases and elements may have used any of our builds. Put on one zero, their energies agreed within 0.13 meV per atom in nine of ten, but about one magnetic run in fifty ended in another state."}, "notes": ["A learned potential took the relaxation's first steps, and DFT finished it. No distortion of lower symmetry was looked for, except any that an order of spins or orbitals brings, so the crystal may be unstable against one.", "The values with spin–orbit coupling rest on a further run, with no atom moved. All the others leave it out. In our tests on six compounds, our DFT code and VASP differed by 0.01 eV per atom on average in the coupling's effect on the formation energy.", "The hull is built from a list of measured and predicted phases of these elements, in the same method. Most of those were relaxed by a learned potential and then loosely by DFT, which in a few left the potential's cell as it was.", "In our tests the cohesive energies of 22 transition metals missed by 0.4 eV per atom on average, and a compound carries its elements' errors in proportion.", "The states at the Fermi level are averaged over about 0.1 eV.", "A label such as Ba1 counts that element's sites, in the structure's order.", "The formation energy is relative to bcc Ba, fcc Pt and fcc Au.", "Our list of phases has no other structure of this formula, so none was compared."], "values": {"formation_energy_eV_per_atom": -0.646, "energy_above_hull_meV_per_atom": 2, "cohesive_energy_eV_per_atom": 4.04, "band_gap_eV": 0.0, "states_at_fermi_level_per_eV_per_atom": 0.54, "unenhanced_sommerfeld_coefficient_mJ_per_K2_per_mol_of_atoms": 1.27, "density_g_per_cm3": 5.77, "volume_Å3_per_atom": 45.12, "magnetic_order": "none", "formation_energy_with_spin_orbit_eV_per_atom": -0.603, "band_gap_with_spin_orbit_eV": 0.0, "states_at_fermi_level_with_spin_orbit_per_eV_per_atom": 0.55, "dimensions_of_bonding": 2, "is_polar": false, "nearest_neighbours_Å": {"Ba–Pt": 3.11, "Ba–Au": 3.24}, "neighbours": {"Ba1 and Ba4": "2 Pt at 3.11 Å and 1 Au at 3.24 Å", "Ba2 and Ba3": "3 Pt at 3.12 Å", "Pt1, Pt2 and Pt3": "6 Ba at 3.11 to 3.12 Å [octahedron, angles 85 to 94°]", "Au": "6 Ba at 3.24 Å [octahedron, angles 86 to 94°]"}, "lowest_mixture_of_other_formulas": [{"formula": "Ba2Pt", "space_group": "R-3m", "share_of_atoms": 0.667, "formation_energy_eV_per_atom": -0.668, "structure_is_from": "Alexandria"}, {"formula": "Ba3Pt", "space_group": "R-3", "share_of_atoms": 0.222, "formation_energy_eV_per_atom": -0.534, "structure_is_from": "our own calculations"}, {"formula": "BaAu", "space_group": "Pnma", "share_of_atoms": 0.111, "formation_energy_eV_per_atom": -0.756, "structure_is_from": "the Materials Project"}], "energy_above_that_mixture_meV_per_atom": 2}, "structure": {"cell": {"a": 7.918, "b": 13.713, "c": 15.187, "beta": 80.07}, "sites": [["Ba", "4i", 0.1156, 0, 0.615], ["Ba", "4i", 0.2969, 0, 0.1111], ["Ba", "8j", 0.2035, 0.1666, 0.8889], ["Ba", "8j", 0.1351, 0.3269, 0.6149], ["Pt", "2a", 0, 0, 0], ["Pt", "4g", 0, 0.3333, 0], ["Pt", "4h", 0, 0.1667, 0.5], ["Au", "2d", 0, 0.5, 0.5]], "relaxed_in": "r²SCAN+rVV10", "before_relaxation": {"source": "a calculated one from the Alexandria database", "space_group": "C2/m", "cell": {"a": 7.978, "b": 14.125, "c": 15.101, "beta": 90.03}, "sites": [["Ba", "4i", 0.1509, 0, 0.6151], ["Ba", "4i", 0.3357, 0, 0.112], ["Ba", "8j", 0.164, 0.1667, 0.8894], ["Ba", "8j", 0.1708, 0.3266, 0.6145], ["Pt", "2a", 0, 0, 0], ["Pt", "4g", 0, 0.3339, 0], ["Pt", "4h", 0, 0.1662, 0.5], ["Au", "2d", 0, 0.5, 0.5]]}}, "notes_on_the_results": {"notes": ["The strongest bonds, judged by their lengths, form layers, and the shortest contact between those is Ba–Ba at 4.82 Å.", "No lower state came from starting with parallel spins."]}, "run_times": {"relaxation_and_ground_state": ["The learned potential PET-MAD, first guess at the structure, which DFT may not use (18 atoms): 14 s on 4 vCPUs (AMD EPYC).", "Our DFT code, r²SCAN+rVV10 single point, 4 runs (18 atoms): from 13 s (50 k-points, light settings) to 57 s (18 k-points, spin-polarised) on 16 vCPUs (AMD EPYC), summing to 2.0 min.", "Our DFT code, r²SCAN+rVV10 relaxation, 3 runs (18 atoms): from 26 s (48 k-points, 3 steps) to 50 s (48 k-points, 8 steps) on 16 vCPUs (AMD EPYC), summing to 1.8 min.", "Our DFT code, r²SCAN+rVV10 single point with band energies (18 atoms, 60 k-points, bands at 119 k-points): 51 s on 16 vCPUs (AMD EPYC).", "Our DFT code, r²SCAN+rVV10 single point with density of states (18 atoms, 30 k-points, 240-point k-mesh for the density of states): 29 s on 16 vCPUs (AMD EPYC).", "Our DFT code, r²SCAN+rVV10+SOC single point with density of states (18 atoms, 30 k-points, 240-point k-mesh for the density of states): 2.1 min on 16 vCPUs (AMD EPYC).", "Together these used 1.9 vCPU-hours."]}}